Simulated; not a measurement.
{"formula": "Li4Ge9O20", "space_group": "C2", "property": "spin–orbit splittings at the band edges", "method": {"name": "r²SCAN with spin–orbit coupling", "program": "dft", "known_error": "In our tests on 11 semiconductors with no atom heavier than tellurium, r²SCAN's split-off energies were typically 5% under the measured ones (in Carrier and Wei, arXiv:cond-mat/0403409), while its gaps are usually too narrow, and its spin splittings have had only one test against measurement (Sakano et al., arXiv:1205.3005)."}, "notes": ["The bands, and so the gap, were made self-consistent with spin–orbit coupling, with no atom moved.", "Coordinates of k are in the reciprocal axes of the conventional cell.", "The remaining notes are on the crystal's structure and ground state.", "The gap in r²SCAN is typically 20 to 30% too narrow, by our tests."], "values": {"r²SCAN_gap_without_the_coupling_eV": 3.89, "r²SCAN_gap_with_the_coupling_eV": 3.89, "valence_top_at": "zone-boundary point k = (0, 0, 0.5)", "conduction_bottom_at": "Γ", "valence_spin_splitting_meV": 0, "valence_spin_splitting_coefficient_α_eV_Å": "under 0.05", "conduction_spin_splitting_meV": 0, "conduction_spin_splitting_coefficient_α_eV_Å": "under 0.05"}, "structure": {"cell": {"a": 12.392, "b": 7.943, "c": 7.509, "beta": 90.58}, "sites": [["Li", "2a", 0, 0, 0], ["Li", "2a", 0, 0.3835, 0], ["Li", "4c", 0.1944, 0.7973, 0.6237], ["Ge", "2b", 0, 0.4357, 0.5], ["Ge", "4c", 0.0957, 0.0872, 0.3312], ["Ge", "4c", 0.0989, 0.6861, 0.24], ["Ge", "4c", 0.1525, 0.1644, 0.707], ["Ge", "4c", 0.2368, 0.5103, 0.9516], ["O", "4c", 0.0077, 0.1995, 0.7838], ["O", "4c", 0.0144, 0.5761, 0.6797], ["O", "4c", 0.0677, 0.8959, 0.2002], ["O", "4c", 0.1114, 0.9967, 0.5435], ["O", "4c", 0.1127, 0.5862, 0.0327], ["O", "4c", 0.1169, 0.3077, 0.4958], ["O", "4c", 0.1727, 0.9882, 0.8698], ["O", "4c", 0.1968, 0.3129, 0.8795], ["O", "4c", 0.2063, 0.6624, 0.3886], ["O", "4c", 0.221, 0.1379, 0.2282]], "relaxed_in": "r²SCAN", "starting_structure": "a calculated one from the Materials Project"}, "ground_state": {"method": "r²SCAN", "program": "dft", "energy_above_hull_meV_per_atom": 32, "magnetic_order": "none"}, "notes_on_the_results": {"notes": ["Without the coupling, neither edge is a threefold level that lies clear of the other bands, so no split-off energy is given.", "Spins at the valence edge: the band's two branches lie within 1 meV of each other. Near the zone-boundary point k = (0, 0, 0.5) they have no splitting that is linear in k, or one with a coefficient under 0.05 eV Å. The fit gives about 0.005, which is too small to be resolved here.", "Spins at the conduction edge: the band's two branches lie within 1 meV of each other. Near Γ they have no splitting that is linear in k, or one with a coefficient under 0.05 eV Å. The fit gives about 0.006, which is too small to be resolved here."]}, "run_times": {"this_property": ["r²SCAN+SOC single point with band energies (33 atoms, 3×3×3 k-mesh, with a search for the band edges over many further k-points): 2.2 min on 16 vCPUs (AMD EPYC)."]}}